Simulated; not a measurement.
{"formula": "Pd9Ga2Te", "space_group": "P4/mmm", "property": "optical response and colour of a metal", "method": {"name": "r²SCAN", "program": "dft", "known_error": "In our tests on 21 metals, its reflectance near 633 nm missed the measured one by 4 percentage points in the median, but by 19 to 28 in copper, TiN and AuAl₂, and in an earlier test by 38 in VN."}, "notes": ["The spectrum is that of independent particles, without local fields or spin–orbit coupling. The free electrons' damping isn't calculated, but taken as 0.1 eV. The transitions between bands are smeared by 0.1 eV, and their lifetimes, which would smooth peaks and dips, are left out.", "A reflectance is a flat surface's at normal incidence, and the colour is that of its mirror reflection in daylight. They and ε are means over polarisations. The film is free-standing and has that mean ε, and the sunlight is AM1.5G. The sphere is far smaller than the wavelength, and a value for a range is a mean over photon energy.", "The lowest plasmon is taken as the first energy at which ε₁ rises through zero with an ε₂ under 2, or under 5 if that zero is sharp."], "values": {"unscreened_plasma_energy_of_free_electrons_eV": 2.57, "least_unscreened_plasma_energy_over_polarisations_eV": 2.46, "polarisation_of_plasmon_and_onset": "none, as they are those of the mean ε", "lowest_plasmon_eV": null, "interband_onset_eV": null, "reflectance_percent": {"450 nm": 63, "550 nm": 64, "633 nm": 64, "650 nm": 64}, "permittivity_at_633_nm": {"ε1": -5.3, "ε2": 32}, "interband_ε2": {"0.5 eV": 56, "0.75 eV": 40, "1 eV": 49, "1.25 eV": 47, "1.5 eV": 43, "2 eV": 31, "3 eV": 13, "5 eV": 5.5}, "plasmonic_quality_−ε1/ε2_at_633_nm": 0.16, "colour_CIELAB": {"L*": 84, "a*": 0, "b*": 1, "C*": 1}, "sunlight_absorbed_by_an_opaque_piece_percent": 37, "daylight_through_a_10_nm_film_percent": 15, "width_of_hyperbolic_range_eV": 0.0, "absorption_of_a_small_sphere_in_water_um2_per_um3": {"400 to 700 nm": 12, "700 to 1350 nm": 3.1}, "mean_interband_ε2_from_800_to_2500_nm": 46}, "structure": {"cell": {"a": 3.958, "c": 11.721}, "sites": [["Pd", "1a", 0, 0, 0], ["Pd", "2e", 0, 0.5, 0.5], ["Pd", "2g", 0, 0, 0.3372], ["Pd", "4i", 0, 0.5, 0.1764], ["Ga", "2h", 0.5, 0.5, 0.3433], ["Te", "1c", 0.5, 0.5, 0]], "relaxed_in": "r²SCAN", "starting_structure": "a calculated one from the Alexandria database"}, "ground_state": {"method": "r²SCAN", "program": "dft", "energy_above_hull_meV_per_atom": 59, "magnetic_order": "none"}, "notes_on_the_results": {"notes": ["The free electrons' plasma energy is 2.57 eV (2.6 across c and 2.5 along c). The mean ε₁ first rises through zero at 0.40 eV, but with an ε₂ of 71 that is too damped to count as a plasmon. The mean ε has no plasmon up to 24 eV.", "Up to 8 eV, the mean ε₂ of the transitions between bands has a local peak of 51 at 1.1 eV. It is already over 1 at 0.3 eV, the lowest energy that is looked at, so no onset is given.", "At 633 nm, depending on the polarisation, it reflects 62% across c and 67% along c, a contrast of 5 points.", "The absorption of a small sphere of it in water has no strong, clear peak between 0.5 and 5 eV, but rises to 83 μm² per μm³ by 5 eV. The sphere's plasmon needs ε₁ near −3.5 and a small ε₂.", "From 6.67 eV to 7.34 eV, ε₁ is negative for one polarisation and positive for another, and that is the widest of several such stretches. But to count as hyperbolic it has to be larger in size than ε₂ in both, and no such range is 0.05 eV wide. Within that stretch it comes nearest at 6.97 eV, where ε is 0.34 + 4.2i across c and −0.33 + 4.1i along c."]}, "run_times": {"this_property": ["r²SCAN single point with independent-particle optics (12 atoms, 324 k-points, 162-point k-mesh for the optics, 204 bands, k·p interpolation between the k-points): 2.4 min on 4 vCPUs (AMD EPYC)."]}}